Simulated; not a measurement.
{"formula": "Cu2Ag5Au5", "space_group": "C2/m", "property": "Mössbauer parameters", "of": {"nucleus": "197Au"}, "method": {"name": "r²SCAN", "program": "dft", "known_error": "Those of linear gold(I) were 11 to 38% too small, and those of square-planar gold(III) up to 1.9 mm/s off, most of all where the measured one is near zero."}, "notes": ["Spin–orbit coupling is left out, which can move the gradients at and beside Au. In our tests it moved some heavy elements' by next to nothing, and Bi's in Bi₂Se₃ by over half."], "caution": "Some of these results are doubtful; see the notes after them.", "structure": {"cell": {"a": 12.05, "b": 4.073, "c": 8.987, "beta": 116.26}, "sites": [["Cu", "4i", 0.4156, 0, 0.7514], ["Ag", "2a", 0, 0, 0], ["Ag", "4i", 0.0787, 0, 0.7489], ["Ag", "4i", 0.1679, 0, 0.4996], ["Au", "2d", 0, 0.5, 0.5], ["Au", "4i", 0.2443, 0, 0.2495], ["Au", "4i", 0.3398, 0, 0.0027]], "relaxed_in": "r²SCAN", "starting_structure": "a calculated one from the Alexandria database"}, "values": {"sites": {"Au1": {"isomer_shift_mm_per_s": null, "quadrupole_splitting_mm_per_s": -0.37, "Vzz_1e21_V_per_m2": -3.38, "asymmetry": 0.35, "Vzz_axis": "towards a neighbouring Au"}, "Au2": {"isomer_shift_mm_per_s": null, "quadrupole_splitting_mm_per_s": -0.44, "Vzz_1e21_V_per_m2": -3.86, "asymmetry": 0.73, "Vzz_axis": "at 54° to its shortest bond (to Ag)"}, "Au3": {"isomer_shift_mm_per_s": null, "quadrupole_splitting_mm_per_s": 0.25, "Vzz_1e21_V_per_m2": 2.29, "asymmetry": 0.48, "Vzz_axis": "along its bonds to Ag and Cu"}}}, "ground_state": {"method": "r²SCAN", "program": "dft", "energy_above_hull_meV_per_atom": 51, "magnetic_order": "none"}, "notes_on_the_results": {"notes": ["The parameters are for atoms at rest. Velocities are for the γ ray of 77.3 keV. The splitting has the sign of eQVzz, for the ground level's tabulated quadrupole moment Q of +547 mb (Stone, IAEA, INDC(NDS)-0833, 2021). A site's number counts its element's sites in the structure's order.", "At Au1 the isomer shift comes out as +1.10 mm/s.", "At Au1, a coarser mesh of k-points changes the quadrupole splitting by 0.05 mm/s.", "At Au2 the isomer shift comes out as +0.93 mm/s.", "At Au2, a coarser mesh of k-points changes the quadrupole splitting by 0.04 mm/s.", "At Au3 the isomer shift comes out as +0.85 mm/s.", "At Au3, a coarser mesh of k-points changes the quadrupole splitting by 0.04 mm/s.", "By Löwdin's projections in the DFT code, Au1's d orbitals hold 9.79 electrons, and dxy + dx²−y² − (dxz + dyz)/2 − dz² is +0.01, with z along the axis of Vzz; Au2's d orbitals hold 9.79 electrons, and dxy + dx²−y² − (dxz + dyz)/2 − dz² is +0.01, with z along the axis of Vzz; Au3's d orbitals hold 9.79 electrons, and dxy + dx²−y² − (dxz + dyz)/2 − dz² is 0.00, with z along the axis of Vzz. These counts move charge from anions to cations, so they compare only between sites with like neighbours, and to about 0.03 electron. A positive imbalance makes Vzz more positive, but uneven p orbitals, which aren't counted, often outweigh it.", "The isomer shift is against a source in Pt, from the density at the nucleus by a straight line that is fitted to the measured shifts of 12 sites. It misses those by nearly a fifth of their range, so the shift isn't given as a value."]}, "run_times": {"this_property": ["r²SCAN single point with electric field gradients (12 atoms, 960 k-points): 38 s on 16 vCPUs (Intel Xeon).", "r²SCAN single point with electric field gradients on a coarser k-mesh as a check (12 atoms, 480 k-points): 60 s on 4 vCPUs (Intel Xeon).", "r²SCAN single point (12 atoms, 480 k-points): 49 s on 16 vCPUs (Intel Xeon).", "Together these used 27 vCPU-minutes."]}}